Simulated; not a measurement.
{"formula": "HfZr5Al2", "space_group": "Pbam", "property": "Bader charges", "method": {"name": "r²SCAN, with Bader's analysis of the density", "program": "our DFT code", "known_error": "In our tests on over 100 crystals, our DFT code's and VASP's mean charges of an element differed by 0.01 e in the median, and by about 0.3 e at most, in perchlorates, where our DFT code's match a calculation with all the electrons."}, "notes": ["A Bader charge is not an oxidation state: in a salt it's usually smaller, and in an alloy it also counts how the atoms share the space.", "Our own script averages the atoms' charges, and gives any maximum of the density on a bond between two like atoms of a non-metal or metalloid to those atoms.", "Electrons between the atoms, as in an electride, count as an atom's unless the density has a maximum there.", "The values leave out spin–orbit coupling."], "structure": {"cell": {"a": 6.174, "b": 12.359, "c": 4.367}, "sites": [["Hf", "2a", 0, 0, 0], ["Zr", "2c", 0, 0.5, 0], ["Zr", "4g", 0.0001, 0.2492, 0], ["Zr", "4h", 0.2495, 0.8755, 0.5], ["Al", "4h", 0.2478, 0.1242, 0.5]], "relaxed_in": "r²SCAN", "starting_structure": "a calculated one from the Alexandria database"}, "values": {"mean_charges_e": {"Hf": 0.18, "Zr": 0.45, "Al": -1.21}, "mean_basin_volumes_Å3": {"Hf": 21.1, "Zr": 19.5, "Al": 23.9}}, "ground_state": {"method": "r²SCAN", "program": "our DFT code", "energy_above_hull_meV_per_atom": 14, "magnetic_order": "none"}, "run_times": {"this_property": ["Our DFT code, r²SCAN single point with Bader charges (16 atoms, 252 k-points): 21 s on 16 vCPUs (AMD EPYC)."]}}